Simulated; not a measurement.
{"material": "amorphous SiO₂/largely crystalline HfO₂ with an oxide layer of 50% Pb and 50% Sr", "family": "dipole layers between amorphous silica and largely crystalline hafnia", "design": {"dopant": "Sr", "codopant": "Pb", "share": 50}, "added_cations_1e14_per_cm2": {"Pb": 3.63, "Sr": 3.63}, "method": "Learned potentials made this structure. NEP89 quenched the two films, and PET-MAD relaxed them, and then, with every mass set to 25 u, melted the middle of the stack at 5000 K, held it at 3200 K for 4.5 ps, cooled it to 1400 K in 9 ps and then to 100 K, and relaxed it. r²SCAN at 500 eV (PAW, Γ point, dipole correction) then relaxed it for up to 12 steps, towards 0.12 eV/Å. Atoms tagged 0 stayed where the potentials put them, and those tagged 2 moved as one body. The undoped stacks' and crystalline oxides' values were calculated beforehand in the DFT code, with the same PAW files. A threshold shift is the vacuum step of a blank, which is the same stack with a layer of HfO₂, less this stack's.", "check_against_measurements": "This method missed its check: for six elements, differences between mean shifts were 0.32 V off, where 0.25 was allowed and predicting no change gives 0.44. That supports a large change's direction, and not its size. The other quantities are unchecked. No measured shift was compared for Pb. Measured with Sr alone, in other stacks: the most negative of five caps of unknown dose (Kirsch et al., Applied Physics Letters, 2008), whose shifts were 0.25 to 0.6 V in size (Sivasubramani et al., VLSI Symposium 2007).", "limits": "There is no silicon channel, gate metal or fixed charge, and the layer was put at the interface by hand. The potentials have no explicit long-range electrostatics. PET-MAD's energies favour large dipoles more than r²SCAN's do, so it probably exaggerates differences between layers. The slab's free faces can set its gap. The melt's height is fixed by an assumed volume for each oxide, which the added thickness mostly repeats.", "note": "This is one small glass. Its step scatters from glass to glass by 0.6 to 1.2 V, depending on the layer, so only the mean of many is a prediction. A state's shares are as the DFT code divides it among the atoms, and another division would give other shares.", "zero_of_the_shifts": "The blank only adds HfO₂ to HfO₂, which should shift nothing, yet its vacuum step lies 0.26 ± 0.05 V from that of the stack with no layer, for an unknown cause. So the zero of these shifts is unsure by about that much, and those from the blank were mostly more negative than the measured ones.", "threshold_shift_of_all_cells_V": {"mean": -1.064, "standard_error": 0.081, "cells": 126, "mean_from_the_stack_with_no_layer": -0.791}, "r2SCAN": {"vacuum_step_hafnia_less_silica_eV": -0.06, "slab_gap_eV": 4.028, "highest_filled_state_shares": {"O": 0.8, "Si": 0.02, "Hf": 0.02, "Pb": 0.16, "Sr": 0.0}, "lowest_empty_state_shares": {"O": 0.69, "Si": 0.25, "Hf": 0.0, "Pb": 0.05, "Sr": 0.02}, "threshold_shift_V": -1.085, "largest_force_left_eV_per_angstrom": 0.376, "dopants": {"Pb": {"effective_coordination_number": 3.75, "oxygen_bond_angstrom": 2.363, "share_of_its_oxygens_on_Si": 0.75, "share_of_its_oxygens_on_Hf": 0.38}, "Sr": {"effective_coordination_number": 5.45, "oxygen_bond_angstrom": 2.535, "share_of_its_oxygens_on_Si": 0.88, "share_of_its_oxygens_on_Hf": 0.29}}, "Si_O_Si_bridges": 39, "oxygens_on_one_Si": 18, "O_O_bonds": 0}, "structure_from_the_learned_potentials": {"cell_angstrom": [10.5, 10.5, 29.0], "elements": "O O O O O O O O O Si O O Si Si O Si Si Si O O O O O O O Si O O O O O Si O O O O O O O O O O Si Si Si O Si O O O Si O O O Si Si O O Si Si Si O Si O Si Si O O Si O Si Si O Hf O O Hf Hf Hf O O Hf Hf O O O O Hf O O O O Hf Hf Hf Hf Hf O O O O Hf Hf O O O Hf O Hf O O O Hf Hf O O Hf O O Hf O Hf O O O Hf Hf O O O O O O Hf O O O O O O O O O O O O Pb Pb O O O Pb Pb O O Sr Sr Sr Sr O", "tags": "0110111011010100010100100010011100100001110011011111110100010000010011112111221212211112112211111122211222221222112122222212122111112212221211111111111111111111", "positions_angstrom": [[2.528, 2.356, 7.656], [4.376, 8.924, 9.512], [9.3, 9.493, 10.833], [9.384, 2.866, 5.384], [6.835, 10.292, 16.499], [9.306, 5.334, 9.714], [10.193, 10.048, 13.208], [5.701, 1.542, 8.042], [4.071, 1.814, 10.112], [5.414, 3.165, 16.431], [9.777, 0.232, 5.653], [8.331, 5.949, 12.173], [1.121, 2.605, 8.43], [8.869, 10.079, 12.35], [4.651, 5.591, 5.114], [5.046, 5.304, 8.268], [5.757, 1.38, 6.429], [8.696, 10.19, 9.474], [10.267, 6.33, 7.469], [7.847, 8.984, 12.969], [6.161, 8.542, 7.771], [0.676, 4.146, 8.274], [5.505, 7.697, 13.054], [8.3, 8.687, 6.102], [2.06, 7.514, 8.254], [2.782, 2.344, 6.038], [2.44, 0.864, 12.095], [6.246, 7.569, 5.328], [6.214, 5.723, 7.236], [6.583, 7.478, 10.205], [2.627, 7.977, 16.76], [9.322, 4.999, 11.347], [2.756, 3.814, 5.35], [6.211, 10.37, 5.954], [8.891, 1.302, 9.697], [10.495, 1.789, 7.589], [9.468, 9.701, 8.108], [2.093, 6.323, 5.945], [4.251, 1.66, 5.816], [6.608, 2.29, 10.508], [1.478, 2.352, 9.988], [7.07, 9.977, 9.577], [6.706, 8.83, 6.274], [8.045, 3.649, 5.97], [3.268, 7.696, 9.425], [8.179, 1.038, 12.204], [3.29, 5.213, 5.932], [6.979, 7.759, 15.217], [0.303, 5.315, 11.88], [4.288, 6.376, 9.269], [5.536, 0.22, 15.671], [5.412, 4.002, 9.137], [5.729, 10.008, 14.18], [0.519, 9.484, 16.249], [1.117, 7.121, 6.983], [8.14, 2.058, 10.941], [1.428, 1.684, 5.389], [7.371, 4.934, 5.142], [9.78, 4.975, 8.235], [2.77, 2.095, 11.115], [6.162, 5.963, 5.631], [6.855, 2.518, 5.993], [9.676, 9.382, 6.537], [8.59, 4.231, 7.41], [10.389, 1.69, 5.957], [6.061, 8.695, 9.358], [3.717, 4.89, 7.462], [0.492, 8.458, 6.292], [6.572, 8.594, 13.899], [2.506, 7.567, 10.841], [5.417, 2.372, 9.426], [1.513, 8.347, 15.608], [3.602, 9.004, 23.886], [3.579, 4.109, 18.574], [0.156, 2.662, 19.984], [7.161, 0.205, 20.182], [1.853, 2.603, 23.456], [1.854, 7.852, 23.454], [0.152, 4.077, 18.444], [7.105, 6.563, 23.823], [0.08, 5.456, 20.124], [3.602, 5.188, 22.356], [5.354, 7.851, 23.455], [1.894, 2.907, 18.193], [5.285, 0.081, 18.483], [7.036, 2.739, 20.0], [3.648, 2.7, 19.996], [0.107, 10.438, 22.355], [7.072, 7.996, 19.901], [5.456, 1.862, 15.487], [0.101, 3.753, 23.88], [5.352, 9.318, 22.066], [1.876, 1.456, 19.749], [5.338, 1.505, 19.831], [5.357, 6.901, 19.714], [10.447, 9.598, 18.252], [7.153, 4.191, 18.559], [0.647, 7.032, 15.117], [0.104, 6.564, 23.822], [3.605, 1.313, 23.828], [1.854, 4.067, 22.064], [7.135, 9.554, 18.36], [3.648, 9.465, 18.082], [8.856, 9.322, 22.062], [1.856, 1.341, 21.874], [8.857, 6.593, 21.868], [8.853, 2.601, 23.449], [0.104, 9.005, 23.88], [8.86, 1.635, 19.783], [7.101, 3.752, 23.875], [5.35, 1.339, 21.868], [7.105, 1.312, 23.819], [8.843, 6.924, 19.649], [1.88, 6.706, 19.775], [5.353, 6.59, 21.871], [5.476, 8.117, 17.916], [5.352, 2.602, 23.45], [8.853, 4.07, 22.061], [8.859, 1.342, 21.866], [0.103, 5.187, 22.354], [1.856, 6.589, 21.871], [7.104, 10.436, 22.354], [1.881, 10.495, 18.271], [3.604, 3.754, 23.882], [0.335, 7.956, 19.452], [7.103, 5.187, 22.354], [3.604, 10.436, 22.36], [0.09, 0.154, 20.162], [8.876, 0.35, 18.215], [3.491, 7.93, 19.543], [3.991, 3.963, 16.383], [3.557, 0.183, 20.25], [1.856, 9.316, 22.062], [8.855, 7.854, 23.451], [8.735, 5.606, 18.119], [3.603, 6.562, 23.826], [0.104, 1.312, 23.826], [5.351, 4.068, 22.06], [8.795, 8.312, 18.088], [7.104, 9.003, 23.879], [6.719, 4.134, 16.409], [8.874, 3.417, 11.378], [3.592, 5.423, 20.238], [7.157, 5.488, 20.183], [0.064, 4.27, 16.412], [5.385, 2.805, 18.074], [3.725, 9.317, 12.388], [6.148, 5.974, 11.724], [5.321, 5.437, 18.335], [2.966, 3.479, 11.868], [1.973, 5.449, 18.189], [9.009, 5.77, 15.774], [5.183, 6.804, 16.133], [2.162, 8.889, 14.181], [4.084, 10.226, 16.208], [2.043, 5.154, 15.651], [1.34, 0.674, 14.341], [2.134, 5.048, 10.456], [0.284, 7.686, 12.621], [8.847, 3.085, 18.304]]}, "structure_after_r2SCAN": {"cell_angstrom": [10.5, 10.5, 29.0], "elements": "O O O O O O O O O Si O O Si Si O Si Si Si O O O O O O O Si O O O O O Si O O O O O O O O O O Si Si Si O Si O O O Si O O O Si Si O O Si Si Si O Si O Si Si O O Si O Si Si O Hf O O Hf Hf Hf O O Hf Hf O O O O Hf O O O O Hf Hf Hf Hf Hf O O O O Hf Hf O O O Hf O Hf O O O Hf Hf O O Hf O O Hf O Hf O O O Hf Hf O O O O O O Hf O O O O O O O O O O O O Pb Pb O O O Pb Pb O O Sr Sr Sr Sr O", "tags": "0110111011010100010100100010011100100001110011011111110100010000010011112111221212211112112211111122211222221222112122222212122111112212221211111111111111111111", "positions_angstrom": [[2.528, 2.356, 7.656], [4.47, 8.75, 9.546], [9.554, 9.585, 10.807], [9.384, 2.866, 5.384], [6.876, 10.249, 15.798], [9.432, 5.368, 9.737], [10.429, 10.234, 13.15], [5.701, 1.542, 8.042], [4.017, 1.935, 10.107], [5.432, 3.153, 15.586], [9.777, 0.232, 5.653], [8.268, 5.823, 12.121], [1.121, 2.605, 8.43], [9.094, 10.162, 12.344], [4.651, 5.591, 5.114], [5.046, 5.304, 8.268], [5.757, 1.38, 6.429], [8.728, 10.106, 9.504], [10.267, 6.33, 7.469], [8.157, 8.944, 12.864], [6.161, 8.542, 7.771], [0.676, 4.146, 8.274], [5.727, 7.789, 12.358], [8.3, 8.687, 6.102], [2.06, 7.514, 8.254], [2.782, 2.344, 6.038], [2.532, 1.061, 12.22], [6.246, 7.569, 5.328], [6.214, 5.723, 7.236], [6.592, 6.97, 9.818], [2.771, 7.879, 16.351], [9.326, 4.924, 11.345], [2.756, 3.814, 5.35], [6.211, 10.37, 5.954], [8.724, 1.236, 9.594], [10.495, 1.789, 7.589], [9.468, 9.701, 8.108], [2.093, 6.323, 5.945], [4.251, 1.66, 5.816], [6.54, 2.23, 10.545], [1.454, 2.382, 10.0], [7.181, 9.62, 9.762], [6.706, 8.83, 6.274], [8.045, 3.649, 5.97], [3.266, 7.632, 9.438], [8.22, 1.016, 12.156], [3.29, 5.213, 5.932], [6.893, 7.571, 14.715], [0.286, 5.19, 11.961], [4.168, 6.25, 9.316], [5.554, 0.215, 15.04], [5.475, 3.99, 9.086], [5.76, 9.917, 13.593], [0.515, 8.971, 15.679], [1.117, 7.121, 6.983], [8.093, 2.001, 10.89], [1.428, 1.684, 5.389], [7.371, 4.934, 5.142], [9.78, 4.975, 8.235], [2.752, 2.215, 11.15], [6.162, 5.963, 5.631], [6.855, 2.518, 5.993], [9.676, 9.382, 6.537], [8.59, 4.231, 7.41], [10.389, 1.69, 5.957], [6.138, 8.416, 9.359], [3.717, 4.89, 7.462], [0.492, 8.458, 6.292], [6.692, 8.526, 13.445], [2.426, 7.532, 10.794], [5.402, 2.386, 9.418], [1.709, 8.002, 15.13], [3.625, 8.89, 23.068], [3.534, 4.035, 17.678], [0.184, 2.578, 19.111], [7.226, 0.12, 19.395], [1.876, 2.489, 22.638], [1.876, 7.738, 22.636], [0.165, 3.981, 17.55], [7.128, 6.449, 23.005], [0.099, 5.336, 19.322], [3.625, 5.074, 21.538], [5.376, 7.737, 22.637], [1.906, 2.761, 17.271], [5.362, 0.049, 17.758], [7.059, 2.667, 19.17], [3.64, 2.615, 19.117], [0.129, 10.324, 21.537], [7.087, 7.881, 19.16], [5.533, 1.824, 14.68], [0.124, 3.64, 23.062], [5.375, 9.204, 21.248], [1.873, 1.391, 18.911], [5.376, 1.508, 19.029], [5.371, 6.803, 18.939], [10.462, 9.418, 17.591], [7.196, 4.104, 17.703], [1.067, 6.658, 14.513], [0.127, 6.45, 23.004], [3.627, 1.2, 23.01], [1.876, 3.953, 21.246], [7.168, 9.44, 17.631], [3.707, 9.434, 17.54], [8.878, 9.208, 21.244], [1.878, 1.227, 21.056], [8.879, 6.479, 21.05], [8.876, 2.487, 22.631], [0.127, 8.891, 23.062], [8.884, 1.537, 18.958], [7.123, 3.638, 23.058], [5.373, 1.225, 21.05], [7.127, 1.198, 23.001], [8.867, 6.776, 18.885], [1.915, 6.584, 18.968], [5.376, 6.476, 21.053], [5.439, 8.089, 17.221], [5.374, 2.488, 22.632], [8.875, 3.956, 21.243], [8.882, 1.228, 21.048], [0.125, 5.073, 21.536], [1.878, 6.475, 21.053], [7.126, 10.322, 21.536], [1.854, 10.458, 17.393], [3.626, 3.641, 23.064], [0.342, 7.835, 18.793], [7.125, 5.073, 21.536], [3.626, 10.323, 21.542], [0.139, 0.067, 19.386], [8.94, 0.215, 17.434], [3.528, 7.853, 18.933], [3.971, 3.887, 15.491], [3.527, 0.067, 19.392], [1.879, 9.202, 21.244], [8.877, 7.74, 22.633], [8.816, 5.469, 17.319], [3.626, 6.448, 23.008], [0.126, 1.199, 23.008], [5.374, 3.955, 21.242], [8.806, 8.176, 17.378], [7.126, 8.889, 23.061], [6.729, 4.128, 15.56], [8.873, 3.361, 11.224], [3.613, 5.299, 19.399], [7.166, 5.371, 19.344], [0.049, 4.06, 15.531], [5.408, 2.775, 17.221], [3.802, 9.485, 12.176], [6.112, 5.756, 11.616], [5.306, 5.395, 17.475], [2.871, 3.66, 11.838], [1.932, 5.321, 17.398], [9.091, 5.698, 14.987], [4.974, 6.689, 15.468], [2.329, 8.756, 13.801], [4.069, 10.31, 15.567], [1.911, 4.45, 14.11], [1.649, 0.524, 14.633], [1.974, 5.097, 10.291], [0.44, 7.828, 12.351], [8.845, 2.954, 17.456]]}, "run_times": ["melt and quench of 2 cells with the learned potential PET-MAD, 64 runs (160 atoms): 3,573 to 6,079 s each on 4 vCPUs (AMD EPYC, Intel Xeon).", "r²SCAN relaxation, 128 runs (160 atoms): 104 to 586 s each on 16 vCPUs (AMD EPYC, Intel Xeon).", "HSE06 single point, 4 runs (160 atoms): 405 to 635 s each on 16 vCPUs (AMD EPYC)."]}